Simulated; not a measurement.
{"formula": "C5H6MnN8", "space_group": "Fdd2", "property": "relaxed structure and formation energy", "method": {"name": "r²SCAN+rVV10", "program": "dft", "known_error": "On molecular and organic crystals with hydrogen in our tests, none with a Hubbard U, it put 14 formation energies 0.1 eV per atom below their measured enthalpies, and made volumes 5% too small, on average. Its competing phases and elements may have used any of our builds. Put on one zero, their energies agreed within 0.13 meV per atom in nine of ten, but about one magnetic run in fifty ended in another state."}, "notes": ["The hull is built from a list of measured and predicted phases of these elements, in the same method. Most of those were relaxed by a learned potential and then loosely by DFT, which in a few left the potential's cell as it was.", "In our tests the cohesive energies of 22 transition metals missed by 0.4 eV per atom on average, and a compound carries its elements' errors in proportion.", "The formation energy leaves out zero-point energy, which matters with so much hydrogen.", "An organic compound can lie far above the hull and still keep, since its bonds change only over high barriers.", "The groups are judged by their atoms' distances, and leave out bonds to metals.", "A label such as C1 counts that element's sites, in the structure's order.", "Our list of phases has no other structure of this formula, so none was compared.", "r²SCAN makes azides too stable beside N₂. In our tests without dispersion, 11 metal azides all came out below their measured formation enthalpies (Gray and Waddington, 1956, Proc. R. Soc. Lond. A 235, 106), by 0.5 to 1.1 eV for each N₃ group. So an azide can seem stable though the real one would release energy by giving off N₂.", "Without a U, the gap in r²SCAN+rVV10 of a compound with moments on an open d shell can be several times too narrow.", "r²SCAN+rVV10 can choose the wrong magnetic order, or give one to a crystal that really has none."], "caution": "Some of these results are doubtful; see the notes after them.", "structure": {"cell": {"a": 15.709, "b": 29.677, "c": 7.323}, "sites": [["Mn", "16b", 0.0201, 0.0565, -0.0001], ["C", "16b", 0.0555, 0.4343, 0.103], ["C", "16b", 0.061, 0.4321, 0.9127], ["C", "16b", 0.0814, 0.0502, 0.4002], ["C", "16b", 0.0861, 0.0492, 0.5887], ["C", "16b", 0.1056, 0.1726, 0.5748], ["N", "16b", 0.0089, 0.0598, 0.3121], ["N", "16b", 0.0168, 0.0568, 0.6903], ["N", "16b", 0.0206, 0.2298, 0.1733], ["N", "16b", 0.0382, 0.3784, 0.4784], ["N", "16b", 0.0712, 0.357, 0.364], ["N", "16b", 0.0855, 0.4904, 0.4999], ["N", "16b", 0.0911, 0.2348, 0.2106], ["N", "16b", 0.1037, 0.3351, 0.2501], ["H", "16b", 0.0685, 0.1499, 0.6609], ["H", "16b", 0.0688, 0.2037, 0.5615], ["H", "16b", 0.1121, 0.4287, 0.185], ["H", "16b", 0.1044, 0.2922, 0.9082], ["H", "16b", 0.1138, 0.1577, 0.44], ["H", "16b", 0.1129, 0.2928, 0.5689]], "relaxed_in": "r²SCAN+rVV10", "before_relaxation": {"source": "a measured one from the Crystallography Open Database", "space_group": "Fdd2", "cell": {"a": 15.856, "b": 30.592, "c": 7.431}, "sites": [["Mn", "16b", 0.0192, 0.0555, 0], ["C", "16b", 0.0545, 0.4349, 0.102], ["C", "16b", 0.06, 0.4331, 0.9139], ["C", "16b", 0.0813, 0.0499, 0.4008], ["C", "16b", 0.0859, 0.0493, 0.5874], ["C", "16b", 0.1062, 0.1739, 0.5784], ["N", "16b", 0.0083, 0.059, 0.3136], ["N", "16b", 0.0175, 0.0565, 0.6892], ["N", "16b", 0.0212, 0.2307, 0.1741], ["N", "16b", 0.043, 0.3806, 0.4784], ["N", "16b", 0.0741, 0.3585, 0.3674], ["N", "16b", 0.0858, 0.4911, 0.4982], ["N", "16b", 0.0907, 0.2362, 0.2105], ["N", "16b", 0.1051, 0.3359, 0.2571], ["H", "16b", 0.0728, 0.1563, 0.658], ["H", "16b", 0.0775, 0.201, 0.5555], ["H", "16b", 0.1031, 0.43, 0.1692], ["H", "16b", 0.1126, 0.2938, 0.8928], ["H", "16b", 0.1146, 0.1586, 0.467], ["H", "16b", 0.1205, 0.294, 0.584]]}}, "values": {"formation_energy_eV_per_atom": 0.061, "energy_above_hull_meV_per_atom": 303, "cohesive_energy_eV_per_atom": 4.66, "band_gap_eV": 0.98, "gap_is_direct": false, "least_direct_gap_eV": 1.0, "density_g_per_cm3": 1.81, "volume_Å3_per_atom": 10.67, "magnetic_order": "antiferromagnetic", "kind_of_order_is_decided_in_this_method": true, "net_moment_μB_per_formula_unit": 0.0, "covalent_groups_of_non_metals_per_formula_unit": {"C5H6N2": 1, "N3": 2}, "dimensions_of_bonding": 3, "is_polar": true, "nearest_neighbours_Å": {"C–H": 1.08, "N–N": 1.15, "C–N": 1.33, "Mn–N": 2.14}, "neighbours": {"Mn": "6 N at 2.14 to 2.30 Å [MnN₆ octahedron, angles 78 to 105°]", "C1, C3 and C4": "1 H at 1.08 to 1.09 Å, 1 N at 1.33 to 1.34 Å and 1 C at 1.38 to 1.40 Å (N–C–C 121 to 123°)", "C2": "1 N at 1.34 Å and 2 C at 1.40 and 1.49 Å", "C5": "3 H (2 at 1.09 and 1 at 1.10 Å) and 1 C at 1.49 Å", "N1 and N2": "2 C at 1.33 to 1.34 Å (117 to 118° apart) and 1 Mn at 2.27 to 2.30 Å", "N3": "1 N at 1.15 Å", "N4 and N8": "1 N at 1.17 Å and 1 Mn at 2.14 to 2.16 Å (N–N–Mn 128 to 137°)", "N5 and N7": "2 N at 1.15 to 1.20 Å (179 to 180° apart)", "N6": "1 N at 1.20 Å and 2 Mn at 2.17 and 2.21 Å", "H1, H2, H3, H4, H5 and H6": "1 C at 1.08 to 1.10 Å"}, "shortest_distances_of_other_pairs_Å": {"Mn–Mn": 3.41}, "lowest_mixture_of_other_formulas": [{"formula": "C3H6N6", "space_group": "P2_1/c", "share_of_atoms": 0.75, "formation_energy_eV_per_atom": -0.23}, {"formula": "MnN", "space_group": "Fm-3m", "share_of_atoms": 0.1, "formation_energy_eV_per_atom": -0.664, "structure_is_from": "the Materials Project"}, {"formula": "C", "share_of_atoms": 0.1}, {"formula": "N2", "space_group": "P4_2/mnm", "share_of_atoms": 0.05, "formation_energy_eV_per_atom": -0.047, "structure_is_from": "the Materials Project"}], "energy_above_that_mixture_meV_per_atom": 303}, "measured": ["Measured at 103 K: a = 15.856 Å, b = 30.592 Å and c = 7.431 Å (Vicente et al., Dalton Transactions, 2009; COD 7001583). The relaxed volume is 5.3% smaller. In the measured cell, the relaxed fractional coordinates put every atom but H within 0.11 Å of its measured place, and every H within 0.21 Å. A measured place of H is often rough, above all where it was found with X-rays, which hardly see H and put it too near the atom that it is bonded to.", "Measured: volume 11.26 Å³/atom (103 K, diffraction)."], "notes_on_the_results": {"notes": ["DFT reaches this structure both by itself and after a learned potential has taken the relaxation's first steps. No distortion of lower symmetry was looked for, except any that an order of spins or orbitals brings, so the crystal may be unstable against one.", "Its volume ends 5% smaller than in the measured structure from which it began.", "Through its 6 N, Mn shares an edge with 1 Mn. That count leaves out C.", "The formation energy is relative to antiferromagnetic δ-Mn (lower in r²SCAN+rVV10 than its usual form), graphite, N₂ molecules and H₂ molecules.", "The band gap is indirect, from the zone-boundary point k = (1, 1, 0) to the zone-boundary point k = (0.5, 0.5, 0.5). The least direct gap lies at a point near k = (0.17, 1, 0.53). Here k is in the reciprocal axes of the conventional cell."]}, "run_times": {"relaxation_and_ground_state": ["The learned potential PET-OMat, first guess at the structure, which DFT may not use (80 atoms): 36 s on 4 vCPUs (AMD EPYC).", "r²SCAN+rVV10 single point, 16 runs (spin-polarised): from 19 s (80 atoms, 12 k-points) to 67 s (160 atoms, 12 k-points, light settings) on 16 vCPUs (AMD EPYC), summing to 10 min.", "r²SCAN+rVV10 relaxation, 4 runs (80 atoms, spin-polarised): from 43 s (15 k-points, 7 steps) to 86 s (20 k-points, 13 steps) on 16 vCPUs (AMD EPYC), summing to 3.9 min.", "r²SCAN+rVV10 single point with band energies, 2 runs (80 atoms, 48 k-points, spin-polarised): 1.8 min (bands at 53 k-points) and 2.0 min (bands at 40 k-points) on 16 vCPUs (AMD EPYC).", "Together these used 4.8 vCPU-hours."]}}